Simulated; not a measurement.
{"formula": "SrInPuCl6", "space_group": "P-31c", "property": "effective masses", "method": {"name": "r²SCAN+rVV10 without spin–orbit coupling or phonons, as the bare bands' conductivity masses, averaged over each edge's carriers at 300 K", "program": "The DFT code and BoltzTraP2 26.3.1"}, "notes": ["A carrier's mass is the harmonic mean over directions.", "The distance to the next band is the least at one k-point, among the states within 0.1 eV of the edge.", "The masses are averaged over magnetic domains.", "A density-of-states mass is that of one band with both spins which would hold as many carriers.", "The moments are held in their order, which a real crystal may have lost at 300 K. Another order, even of nearly the same energy, can halve or double a heavy mass.", "Values are capped at 50 mₑ. A heavier mass is only rough, and the interpolation's noise can make it far too light.", "In reality an actinide's 5f bands are much changed by spin–orbit coupling and by correlation, which are left out, so the figures for any edge that is made of them are only a rough guide.", "The remaining notes are on the crystal's structure and ground state.", "A partly filled 5f shell has several states in r²SCAN, and a calculation can end in one that is up to 0.1 eV per atom above the lowest, with another gap and another ranking of the magnetic orders.", "r²SCAN puts the filled 5f levels of plutonium too high and the empty ones too low, so the real gap may be much wider than r²SCAN's, as it was by 1.5 to 2 eV in our tests of three dioxides.", "With spin–orbit coupling a gap in r²SCAN+rVV10 is usually too narrow, so it needn't be nearer the real one than the gap without.", "r²SCAN+rVV10 can choose the wrong magnetic order, or give one to a crystal that really has none."], "caution": "Some of these results are doubtful; see the notes after them.", "values": {"electron_mass_mₑ": "over 50", "electron_masses_by_direction_mₑ": {"in the ab plane": "over 50", "along c": "over 50"}, "electron_density_of_states_mass_mₑ": 16, "effective_density_of_conduction_states_at_300_K_per_cm3": 1.6e+21, "conduction_bottom_at": "M", "distance_to_the_next_conduction_band_of_its_spin_eV": 0.0, "distance_to_the_conduction_bottom_of_the_other_spin_eV": 1.62, "hole_mass_mₑ": "over 50", "hole_masses_by_direction_mₑ": {"in the ab plane": "over 50", "along c": "over 50"}, "hole_density_of_states_mass_mₑ": 23, "effective_density_of_valence_states_at_300_K_per_cm3": 2.8e+21, "valence_top_at": "Γ", "distance_to_the_next_valence_band_of_its_spin_eV": 0.0, "distance_to_the_valence_top_of_the_other_spin_eV": 0.77}, "structure": {"cell": {"a": 7.435, "c": 12.381}, "sites": [["Sr", "2c", "1/3", "2/3", 0.25], ["In", "2b", 0, 0, 0], ["Pu", "2d", "2/3", "1/3", 0.25], ["Cl", "12i", 0.0162, 0.3726, 0.6287]], "relaxed_in": "r²SCAN+rVV10", "starting_structure": "a calculated one from the Alexandria database"}, "ground_state": {"method": "r²SCAN+rVV10", "program": "dft", "energy_above_hull_meV_per_atom": 87, "magnetic_order": "ferromagnetic", "kind_of_order_is_decided_in_this_method": false}, "notes_on_the_results": {"notes": ["Electrons, whose edge lies at M: 94 mₑ in the ab plane and 100 along c, with a harmonic mean of 97. Their density-of-states mass, that of one band with both spins which would hold as many carriers as all their valleys do, is 16.3 mₑ. At the edge's own wavevector, the next band of its spin lies 0.04 eV higher. Among the states within 0.1 eV of the edge, that vertical distance falls to zero. The other spin's edge lies about 1.62 eV higher.", "The valence band comes within 0.02 eV of its top at M too.", "Holes, whose edge lies at Γ: 2800 mₑ in the ab plane and 2300 along c, with a harmonic mean of 2600. Their band comes within 0.02 eV of that edge at M, where the gap counts as direct. Their density-of-states mass, that of one band with both spins which would hold as many carriers as all their valleys do, is 23.4 mₑ. At the edge's own wavevector, the next band of its spin lies 0.01 eV lower. Among the states within 0.1 eV of the edge, that vertical distance falls to zero. The other spin's edge lies about 0.77 eV lower.", "HSE06 puts a band edge in another valley, so the masses may differ from these.", "The gap of these bands, 1.11 eV, is well under HSE06's, 3.24, so their edges may be other states than the real ones, or have other shapes.", "The interpolation failed our checks on a uniform k-mesh of 108 points, so these masses are from one of 726, with any finer points near the band edges.", "The remaining notes are on the crystal's structure and ground state.", "The ground state's moments on plutonium are the spins alone, without the orbital moments that spin–orbit coupling brings. The real moments on plutonium, and their order, may be quite different, or they may vanish.", "The magnetic order is undecided, since the lowest states are too close to rank with confidence. The spins lie 7.4 Å or more apart and hardly couple, so they would be paramagnetic at all but the lowest temperatures.", "A distortion to a lower symmetry strains the crystal by up to 0.4% and shifts atoms by up to 0.02 Å, which is averaged out in the structure that is given."], "on_the_method": {"known_error": "We have no test on magnets or on bands as narrow as its electrons' and holes', whose masses depend strongly on the functional, and whose real carriers often hop as small polarons."}}, "run_times": {"this_property": ["r²SCAN+rVV10 single point with band energies, 13 runs (18 atoms, 60 k-points, spin-polarised): from 2.1 min (bands at 34 k-points) to 8.5 min (bands at 320 k-points) on 16 vCPUs (Intel Xeon), summing to 58 min.", "BoltzTraP2, band interpolation and Boltzmann transport, 3 runs (18 atoms, 10 bands): from 5 s (133 irreducible k-points) to 26 s (526 irreducible k-points) on 4 vCPUs (Intel Xeon), summing to 38 s.", "Together these used 15 vCPU-hours."]}}